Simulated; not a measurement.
{"formula": "Y6GeAs2Se3", "space_group": "C2/m", "property": "plasma frequency and Fermi velocity", "method": {"name": "r²SCAN", "program": "The DFT code and BoltzTraP2 26.3.1", "known_error": "In our tests on 28 metals, its plasma frequencies missed the measured ones by 13% in the median and were mostly too high, most of all in the magnets Fe and FeSn, at 1.7 and 2.6 times the measured."}, "notes": ["BoltzTraP2 interpolated the bands from 557 irreducible k-points. The sums over the Fermi surface are at 300 K, without spin–orbit coupling. The plasma frequency is Drude's, unscreened. All electrons are taken to have one mean free path λ, which isn't calculated. Correlations that make electrons heavier are left out."], "values": {"plasma_frequency_eV": 4.11, "rms_fermi_velocity_1e5_m_per_s": 7.7, "resistivity_times_mean_free_path_1e-16_ohm_m2": 23.1, "lowest_plasma_frequency_eV": 3.91, "highest_plasma_frequency_eV": 4.21, "resistivity_times_mean_free_path_along_best_axis_1e-16_ohm_m2": 21.6, "resistivity_times_mean_free_path_along_worst_axis_1e-16_ohm_m2": 25.3}, "structure": {"cell": {"a": 17.946, "b": 4.106, "c": 8.235, "beta": 103.44}, "sites": [["Y", "4i", 0.162, 0, 0.0882], ["Y", "4i", 0.1691, 0, 0.5764], ["Y", "4i", 0.498, 0, 0.7599], ["Ge", "2a", 0, 0, 0], ["As", "4i", 0.3328, 0, 0.6656], ["Se", "2c", 0, 0, 0.5], ["Se", "4i", 0.3321, 0, 0.1674]], "relaxed_in": "r²SCAN", "starting_structure": "a calculated one from the Alexandria database"}, "ground_state": {"method": "r²SCAN", "program": "dft", "energy_above_hull_meV_per_atom": 6, "magnetic_order": "none"}, "notes_on_the_results": {"notes": ["The plasma frequency is 4.21 eV along b, 4.20 at 18° from [101] and 3.91 at 23° from [10−1], with a root mean square of 4.11. On their own k-mesh, these sums have 0.27 states per eV and atom at the Fermi level.", "The resistivity times λ is 21.6 × 10⁻¹⁶ Ω m² along b, 22.8 at 29° from the normal to the ab plane and 25.3 at 7° from [10−1], with a harmonic mean of 23.1."]}, "run_times": {"this_property": ["r²SCAN single point with band energies, 5 runs (12 atoms, 160 k-points): from 14 s (bands at 85 k-points) to 36 s (bands at 557 k-points) on 16 vCPUs (AMD EPYC), summing to 1.9 min.", "BoltzTraP2, band interpolation and Boltzmann transport, 3 runs (12 atoms, 4 bands): from 5 s (85 irreducible k-points) to 6 s (557 irreducible k-points) on 4 vCPUs (AMD EPYC), summing to 16 s.", "Together these used 31 vCPU-minutes."]}}